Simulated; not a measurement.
{"title": "A matched pair for the selective deposition of HfO₂: Hf(NMe₂)₄, with FC₆H₄NH₂ as the inhibitor, on W(110) and on HfO₂", "precursor": "Hf(NMe₂)₄ [tetrakis(dimethylamido)hafnium]", "inhibitor": "FC₆H₄NH₂ [4-fluoroaniline]", "series": ["Selective deposition: Hf(NMe₂)₄ [tetrakis(dimethylamido)hafnium], after each inhibitor, on two surfaces. The first is bare W(110), and the second is amorphous HfO₂ with 6.7 OH per nm²"], "method": "Plane-wave PAW DFT, on periodic slabs. Learned potentials quenched any glass and proposed the poses and paths, and r²SCAN+rVV10 refined the lowest, so it gives the structures, bond lengths and charges. The other functionals' energies are single points on those structures, with hybrids only where the slab has a gap. A lower pose or path may exist, and only a few sorts of first reaction were searched. On a layer those were up to three sorts at what is left of the surface, and one attack on the inhibitor.", "known_errors": "Such calculations failed our test of whether they predict a measured selectivity. A kinetic rule, which we fixed beforehand, turned their energies into a call of growth on one surface, on the other, or with no selectivity. It was right for 22 of 50 published cases (44%), where always saying “no selectivity” is right for 25. Of the 25 selective cases it got 6 and had 3 backwards, and it called 9 of the other 25 selective. Where all the functionals agreed it was right for 19 of 38. On 24 further cases it got 11, as does that same guess. This tests the slabs, the energies and that rule together, and says nothing of any one energy's accuracy. The simpler comparisons of rates that are given here weren't tested themselves, and neither they nor the methods' agreement should be read as a forecast of whether or where a film grows. Each surface is one small, ideal patch, which is taken to stay as it is. A rate is that of the most reactive site that was found, however scarce, so a face with few such sites can seem as reactive as one with many. Steps, grain boundaries, dirt, later reactions, the precursor's decomposition in the gas and the growth of nuclei are left out, so a ratio of first steps' rates isn't a film's selectivity. This method's transition states missed our check against measurements: r²SCAN+rVV10 put 18 of 19, mostly of small molecules on silicon and metals, lower against the gas than experiments do, and was off by 0.38 eV on average (76% of their mean size, or 3.7 decades in a rate at 250 °C), and rev-vdW-DF2 by 0.30 eV (59%). A second check judged r²SCAN+rVV10's mean errors by pass marks that we fixed beforehand. Its measurements are mostly of small molecules, and its desorptions mostly of weakly bound ones, near 200 K. The 55 free-energy barriers to desorption from metals were 22% off, mostly too high, which passes, but is no better than guessing one value for all (rev-vdW-DF2 was 30% off, mostly too low, and misses). Without Au and Ag r²SCAN+rVV10's error is 32%, which would miss. The 31 on bare oxides and graphite were 18% off, which passes (rev-vdW-DF2 was 29% off, and misses). The 20 prefactors of desorption were 1.5 decades off, mostly too high, which only just passes, but is no better than guessing one value for all. The 16 free-energy barriers to a first reaction on metals were 26% off, mostly too low, which misses (rev-vdW-DF2 was 26% off, mostly too low, and misses). The 14 free-energy barriers to a layer's decomposition on metals were 51% off, mostly too high, which misses, and is no better than guessing one value for all (rev-vdW-DF2 was 50% off, and misses). The worst was four times too high, in a perfect layer that left its fragments no free site, and 3 more layers gave no value. The 10 chances that a precursor reacts at a collision were 4.2 decades off, too high in 8, which misses, and is no better than guessing one value for all (rev-vdW-DF2 was 4.0 decades off, too high in 8, and misses). About half of those references are our estimates from the dose that saturates a face, whereas the calculation is for its best site. The 12 chances that H₂ or CH₄ reacts at a collision with a metal were 1.6 decades off, too high in 12, which passes (rev-vdW-DF2 was 1.0 decades off, too high in 10, and passes). The 43 full layers' densities were 27% off, which misses. On metals the outcome was right for 42 of 43 molecules that react on heating, and 18 of 27 that leave whole, which misses. Another 5 of its slowest cases hadn't ended. No rate was checked for a precursor of Mo, Ru or Hf, on a native oxide, or for any precursor on a layer.", "definitions": "Energies are electronic ones, in eV, with no zero-point term. A binding energy, a top and a reaction energy count from the surface and the molecule apart, and are negative where they lie lower. A reaction's top is its highest saddle, or what stands in for one, and its products may lie higher still. Its barrier is that top above the whole molecule's bound state, as it's given. No barrier was searched between that state and the gas or a path's start, so the desorption barrier is taken as the binding's size. A reaction's values are those of the site where its path was followed, and its product may lie lower at another. A table of the fastest reaction's rates takes each method's own fastest at each temperature. But on a layer each reaction's way in from the gas was followed too, and gives the top where it's the harder step. A layer's loss counts from the intact layer, with any co-reactant apart. It's that of one of the better-held molecules, so a weaker one may go sooner, and the last ones later. A method that has no value for it is given r²SCAN+rVV10's in the fates. Those and the uptakes are a freshly dosed layer's, before any co-reactant. A star marks what is bound to the surface, and ·H a molecule or ligand that has taken up a hydrogen.", "rates": {"about": "Rates are by transition-state theory, from each named method's energies on r²SCAN+rVV10's structures, with a value for each temperature. The spread is the range of the methods' logarithms. rev-vdW-DF2 and optB88-vdW are close kin, so their agreement shows little. Gases are ideal, with their translation, rigid rotation, symmetry number and spin. Calculated vibrations are r²SCAN+rVV10's harmonic ones, of the whole molecule and of the surface's light atoms that it engages. A small imaginary one counts as real, and any under 50 cm⁻¹ is raised to that. Estimated vibrations come from a rule of ours, which turns a gas's rigid motions into soft vibrations and is fitted to calculated ones, so their prefactors are only typical ones. On 919 calculated states, most of them outside that fit, it misses the free energy's thermal part by 12% on average (about 13-fold in a rate at 280 °C), and by far more with bulky ligands, so it's shifted to match a like calculated state where there is one. For a bulky precursor that is bonded or reacting on an insulator's layer, that shift instead comes from fits of ours to how tightly its structure is held, made on about 4,000 calculated states. With each face left out in turn, they miss those states' thermal part by 5% on average (about threefold in a rate at 250 °C). They're less sure in the most crowded states, and at a top that is no saddle. On a conductor's layer the same fits are used, and are less sure, since they were made on insulators. They're corrected there by half of their mean miss on the clean face, for that precursor or else for others. Every site is taken to cover 0.2 nm², to match the calculated one, to ignore its neighbours and to trap each molecule that strikes it while it's empty. Desorption follows from that by detailed balance. “At once” marks a constant over kT/h, about 10¹³ s⁻¹, where this theory fails and no spread is given. A reaction's rate is how fast an unreacted site is converted for good, if that were its only reaction. A product can fall back until its by-product leaves, or until a further step uses it up, which is assumed to take a second. Only the time that a site spends unreacted is counted, so a rate can exceed that step's. A reaction with no barrier, whose product lies below the bound molecule, is taken straight from the gas, with no wait as that molecule, so its rate is an upper limit. A layer's group that leaves as a molecule counts as lost only once it's in the gas. An H atom that splits off an arriving molecule on a metal is assumed not to return. The rate includes the wait for a molecule, so it can't exceed the collisions, and methods that all reach that limit may still differ on the barrier. Tunnelling, other conformers and a weakly bound molecule's free gliding are left out, so the spread isn't the whole error. These are single steps on an ideal face, and not rates of growth.", "celsius": [150, 250, 350], "pressures_Pa": {"precursor": 10, "inhibitor": 100}}, "surfaces": {"W(110)": {"is": "bare W(110)", "work_function_eV": {"r²SCAN+rVV10": 4.99}}, "HfO₂": {"is": "amorphous HfO₂ with 6.7 OH per nm²", "note": "This is one patch of 1.2 nm² of one glass, whose sites differ from each other and from other patches'.", "slab's_band_edges_from_the_vacuum_eV": {"r²SCAN+rVV10": {"highest_filled": -5.69, "lowest_empty": -1.4}, "HSE06-D3(BJ)": {"highest_filled": -6.39, "lowest_empty": -1.07}}}}, "precursor_on_the_clean_surfaces": {"W(110)": {"whole_molecule": {"held_by": "3 bonds between its Hf and the face's W and 3 bonds between its N and the face's W", "shortest_distances_Å": {"its Hf to the face's W": 2.97, "its N to the face's W": 2.3}, "its_most_stretched_bond": "Hf–N, by 7%", "bader_charge_of_the_bound_molecule_e": -0.37, "binding_energy_eV": {"r²SCAN+rVV10": -4.02, "rev-vdW-DF2": -3.41, "optB88-vdW": -3.36, "spread": "0.66 eV (16%)"}, "vibrations": "calculated", "desorption": {"log10_rate_constant_per_second": {"r²SCAN+rVV10": [-23.7, -14.6, -8.5], "rev-vdW-DF2": [-16.6, -8.8, -3.6], "optB88-vdW": [-15.9, -8.3, -3.2], "spread": [7.8, 6.3, 5.3]}}}, "fastest_reaction_by_r²SCAN+rVV10_at_250_C": {"equation": "Hf(NMe₂)₄ → C₈H₂₃HfN₄* + H*, by C–H scission", "sort": "scission of one of its C–H bonds", "lengths_at_its_top_Å": {"C–H, parting": 1.48}, "bader_charge_of_the_gas's_atoms_at_its_end_e": -1.24, "reaction_energy_eV": {"r²SCAN+rVV10": -4.89, "rev-vdW-DF2": -4.13, "optB88-vdW": -3.96, "spread": "0.93 eV (19%)"}, "vibrations": "calculated"}, "other_reactions": [{"equation": "Hf(NMe₂)₄ → Hf(NMe₂)₃* + NMe₂*", "doubts": ["Some of these results are doubtful; see the notes after them."], "r²SCAN+rVV10": {"reaction_energy_eV": -4.24}, "notes_on_the_results": {"doubts": ["At 250 °C its product mostly falls back.", "One of its bonds parts where no saddle was located, so its saddle is that of another stage."]}}]}, "HfO₂": {"doubts": ["Some of these results are doubtful; see the notes after them."], "whole_molecule": {"held_by": "1 bond between its Hf and the face's O, 1 bond between its N and the face's Hf and 1 hydrogen bond between its N and the face's H", "shortest_distances_Å": {"its Hf to the face's O": 2.13, "its N to the face's Hf": 2.33, "its N to the face's H": 1.88}, "its_most_stretched_bond": "Hf–N, by 11%", "bader_charge_of_the_bound_molecule_e": 0.07, "binding_energy_eV": {"r²SCAN+rVV10": -2.19, "rev-vdW-DF2": -1.83, "optB88-vdW": -2.14, "HSE06-D3(BJ)": -2.18, "ωB97M-V": -2.24, "spread": "0.41 eV (19%)"}, "vibrations": "calculated", "desorption": {"log10_rate_constant_per_second": {"r²SCAN+rVV10": [-2.5, 2.2, 5.5], "rev-vdW-DF2": [1.7, 5.7, 8.3], "optB88-vdW": [-1.9, 2.7, 5.9], "HSE06-D3(BJ)": [-2.4, 2.3, 5.5], "ωB97M-V": [-3.2, 1.7, 5.0], "spread": [4.9, 4.0, 3.3]}}}, "fastest_reaction_by_r²SCAN+rVV10_at_250_C": {"equation": "O–H* + Hf(NMe₂)₄ → O–Hf(NMe₂)₃* + HNMe₂", "doubts": ["Some of these results are doubtful; see the notes after them."], "sort": "exchange of its NMe₂ with the face's O–H", "lengths_at_its_top_Å": {"O–H, parting": 1.1, "Hf–O, forming": 2.56}, "desorption_barrier_of_the_by_product_eV": {"r²SCAN+rVV10": 1.08, "rev-vdW-DF2": 0.94, "optB88-vdW": 1.08, "HSE06-D3(BJ)": 0.92, "ωB97M-V": 1.17, "spread": "0.25 eV (23%)"}, "vibrations": "calculated and estimated", "notes_on_the_results": {"doubts": ["Another proposed path, which might be lower, came to nothing in DFT."]}}, "other_reactions": [{"equation": "Hf(NMe₂)₄ → HfC₈H₂₄N₄(H)*, with what it took from the face in brackets", "no_result": "DFT followed it, but its top, its product or its rate was unsound, so its values are left out. As calculated it wasn't clearly faster than those that are given, though it might be."}, {"equation": "Hf(NMe₂)₄ → Hf(NMe₂)₃* + NMe₂*", "no_result": "DFT followed it, but its top, its product or its rate was unsound, so its values are left out. As calculated it wasn't clearly faster than those that are given, though it might be."}], "notes_on_the_results": {"doubts": ["The face has rearranged under the bound molecule, in that 1 of its Hf–O bonds parted. The binding includes that, and no barrier to it was searched for."]}}}, "inhibitor_on_the_clean_surfaces": {"W(110)": {"whole_molecule": {"held_by": "8 bonds between its C and the face's W and 1 bond between its N and the face's W", "shortest_distances_Å": {"its C to the face's W": 2.15, "its N to the face's W": 2.28}, "its_most_stretched_bond": "C–C, by 7%", "bader_charge_of_the_bound_molecule_e": -1.3, "binding_energy_eV": {"r²SCAN+rVV10": -3.54, "rev-vdW-DF2": -3.06, "optB88-vdW": -2.78, "spread": "0.76 eV (21%)"}, "vibrations": "calculated", "desorption": {"log10_prefactor_per_second_at_250_C": 19.6, "log10_rate_constant_per_second": {"r²SCAN+rVV10": [-22.7, -14.6, -9.1], "rev-vdW-DF2": [-17.0, -10.0, -5.3], "optB88-vdW": [-13.7, -7.3, -3.0], "spread": [9.0, 7.3, 6.1]}}}, "fastest_reaction_by_r²SCAN+rVV10_at_250_C": {"equation": "FC₆H₄NH₂ → C₆H₅FN* + H*, by N–H scission", "doubts": ["Some of these results are doubtful; see the notes after them."], "sort": "scission of its N–H bond", "lengths_at_its_top_Å": {"N–H, parting": 1.39}, "bader_charge_of_the_gas's_atoms_at_its_end_e": -2.0, "reaction_energy_eV": {"r²SCAN+rVV10": -3.78, "rev-vdW-DF2": -3.23, "optB88-vdW": -2.97, "spread": "0.81 eV (21%)"}, "vibrations": "calculated", "log10_prefactor_per_second_at_250_C": 13.5, "notes_on_the_results": {"doubts": ["By r²SCAN+rVV10 at 250 °C its H could return within a second, so its rate holds only if that H is carried off."]}}, "other_reactions": [{"equation": "FC₆H₄NH₂ → C₆H₅FN* + H*, by C–H scission", "r²SCAN+rVV10": {"reaction_energy_eV": -3.68}}]}, "HfO₂": {"whole_molecule": {"held_by": "1 bond between its N and the face's Hf and 1 hydrogen bond between its H and the face's O", "shortest_distances_Å": {"its N to the face's Hf": 2.46, "its H to the face's O": 1.94}, "bader_charge_of_the_bound_molecule_e": 0.04, "binding_energy_eV": {"r²SCAN+rVV10": -1.42, "rev-vdW-DF2": -1.19, "optB88-vdW": -1.43, "HSE06-D3(BJ)": -1.54, "ωB97M-V": -1.51, "spread": "0.35 eV (25%)"}, "vibrations": "calculated", "desorption": {"log10_prefactor_per_second_at_250_C": 18.4, "log10_rate_constant_per_second": {"r²SCAN+rVV10": [3.0, 6.0, 7.9], "rev-vdW-DF2": [5.7, 8.1, 9.8], "optB88-vdW": [2.8, 5.8, 7.8], "HSE06-D3(BJ)": [4.8, 6.9], "ωB97M-V": [1.9, 5.0, 7.2]}}}, "fastest_reaction_by_r²SCAN+rVV10_at_250_C": {"equation": "OH* + FC₆H₄NH₂ → C₆H₅FN* + H₂O", "doubts": ["Some of these results are doubtful; see the notes after them."], "sort": "condensation of its N–H with the face's O–H group", "lengths_at_its_top_Å": {"N–H, parting": 1.44, "H–O, forming": 1.11, "Hf–N, forming": 2.29}, "the_same_with_the_product_settled_to_a_lower_form_which_the_rates_do_not_use_eV": {"r²SCAN+rVV10": 0.23, "rev-vdW-DF2": 0.34, "optB88-vdW": 0.24, "HSE06-D3(BJ)": 0.04, "ωB97M-V": 0.19, "spread": "0.30 eV (130%)"}, "vibrations": "calculated", "log10_prefactor_per_second_at_250_C": 13.1, "notes_on_the_results": {"doubts": ["Its rate has the by-product leave before the product takes its settled form. If the two go together, the reaction may last more readily than its rate says, by up to 3.6 decades in r²SCAN+rVV10 at 250 °C.", "A path with a saddle 0.11 eV lower was passed over, for its poorer product or its other stages."]}}, "other_reactions": [{"equation": "FC₆H₄NH₂ → FC₆H₄NH₂*, which only swaps a proton with the face", "doubts": ["Some of these results are doubtful; see the notes after them."], "r²SCAN+rVV10": {"reaction_energy_eV": -1.39}, "notes_on_the_results": {"doubts": ["At 250 °C its product mostly falls back.", "Its saddle is very loose, or another motion's.", "Bonds other than its own changed too, and the energies include that.", "Its product is the whole molecule again, so its energy is no scission's, and its rate is only that of the swap.", "A path with a saddle 0.22 eV lower was passed over, for its poorer product or its other stages."]}}]}}, "inhibitor_layers": {"W(110)": {"form": "a layer of C₆H₅NF from FC₆H₄NH₂, held by N–W and C–W bonds (FC₆H₄NH₂ → C₆H₅NF* + ½ H₂)", "molecules_in_the_cell": 4, "molecules_per_nm2": 2.7, "height_Å": 3.5, "bonds_to_the_face": {"N–W": {"for_each_molecule": 1.8, "mean_Å": 2.19}, "C–W": {"for_each_molecule": 7.8, "mean_Å": 2.4}}, "share_of_the_face_hidden_from_above": 0.96, "widest_opening_from_above_Å": 1.0, "widest_opening_with_one_missing_Å": 4.8, "energy_of_adding_the_first_eV": {"r²SCAN+rVV10": -2.98, "rev-vdW-DF2": -2.66, "optB88-vdW": -2.44, "spread": "0.54 eV (18%)"}}, "HfO₂": {"form": "a layer of C₆H₅NF from FC₆H₄NH₂, held by N–Hf bonds, in place of some of the face's OH (FC₆H₄NH₂ + OH* → C₆H₅NF* + H₂O)", "molecules_in_the_cell": 4, "molecules_per_nm2": 3.3, "height_Å": 3.7, "bonds_to_the_face": {"N–Hf": {"mean_Å": 2.36}, "C–Hf": {"for_each_molecule": 0.2, "mean_Å": 2.8}}, "hydrogen_bonds": {"its N–H to the face's O": {"for_each_molecule": 0.5, "mean_Å": 2.24}}, "share_of_the_face_hidden_from_above": 0.91, "widest_opening_with_one_missing_Å": 2.8, "face's_protons_left_in_the_cell": {"O–H": 3}, "energy_of_adding_the_first_eV": {"r²SCAN+rVV10": 0.23, "rev-vdW-DF2": 0.34, "optB88-vdW": 0.24, "HSE06-D3(BJ)": 0.04, "ωB97M-V": 0.19, "spread": "0.30 eV (130%)"}, "loss_by_heat": {"equation": "FC₆H₄NH₂* → FC₆H₄NH₂", "doubts": ["Some of these results are doubtful; see the notes after them."], "note": "In r²SCAN+rVV10 its top is crossed far faster than this, and the rate is set by the escape of what leaves.", "reaction_energy_with_the_by_product_adsorbed_eV": {"r²SCAN+rVV10": -0.03, "rev-vdW-DF2": -0.06, "optB88-vdW": -0.06, "HSE06-D3(BJ)": -0.04, "ωB97M-V": -0.03, "spread": "0.03 eV"}, "reaction_energy_with_the_by_product_in_the_gas_eV": {"r²SCAN+rVV10": 1.27, "optB88-vdW": 1.33, "HSE06-D3(BJ)": 1.38, "ωB97M-V": 1.37}, "vibrations": "calculated", "log10_rate_per_molecule_per_second": {"r²SCAN+rVV10": [3.8, 6.5, 8.3], "rev-vdW-DF2": [6.0, 8.3, 9.8], "optB88-vdW": [2.8, 5.7, 7.6], "HSE06-D3(BJ)": [2.4, 5.4, 7.4], "ωB97M-V": [2.6, 5.5, 7.5], "spread": [3.6, 2.9, 2.4]}, "notes_on_the_results": {"doubts": ["Its saddle is very loose, or another motion's."]}}}}, "precursor_on_a_full_layer": {"W(110)": {"cell": "1.48 nm², with 136 atoms in the slab and its layer, 2×2 k-points and a cutoff of 570 eV", "not_searched": ["No further reaction was searched, since in the learned potential the precursor reacts freely with the face itself."], "whole_molecule": {"held_by": "no bond or hydrogen bond, going by distances", "shortest_distances_Å": {"its H to an inhibitor's H": 2.03}, "height_of_its_Hf_above_the_undisturbed_layer's_highest_heavy_atom_Å": 2.2, "bader_charge_of_the_bound_molecule_e": 0.04, "binding_energy_eV": {"r²SCAN+rVV10": -1.02, "rev-vdW-DF2": -0.85, "optB88-vdW": -1.19, "spread": "0.34 eV (33%)"}, "vibrations": "estimated", "desorption": {"log10_prefactor_per_second_at_250_C": 19.1, "log10_rate_constant_per_second": {"r²SCAN+rVV10": [8.3, 10.4, 11.7], "rev-vdW-DF2": [10.3, 12.0, "at once"], "optB88-vdW": [6.2, 8.7, 10.4], "spread": [4.1, 3.3, null]}}}, "fastest_reaction_by_r²SCAN+rVV10_at_250_C": {"equation": "Hf(NMe₂)₄ → C₈H₂₃HfN₄* + H*, by C–H scission, where the product has changes beyond this equation (1 of the inhibitors' C–F bonds parted and 1 Hf–F bond formed with an inhibitor's F)", "doubts": ["Some of these results are doubtful; see the notes after them."], "sort": "scission of one of its C–H bonds", "lengths_at_its_top_Å": {"C–H, parting": 1.49}, "reaction_energy_eV": {"r²SCAN+rVV10": -3.02, "rev-vdW-DF2": -2.67, "optB88-vdW": -2.9, "spread": "0.35 eV (12%)"}, "vibrations": "estimated", "notes_on_the_results": {"doubts": ["Its product is a neutral HfC₈H₂₃N₄F with no bond to the face or the layer, which could desorb. That wasn't calculated, so its rate isn't that of anything's staying, and leaves out any escape before that product falls back.", "Other bonds changed too, or an inhibitor was pushed up, and the energies include that."]}}}}, "precursor_on_a_layer_with_one_molecule_missing": {"W(110)": {"cell": "1.48 nm², with 123 atoms in the slab and its layer, 2×2 k-points and a cutoff of 570 eV", "not_searched": ["No further reaction was searched, since in the learned potential the precursor reacts freely with the face itself."], "whole_molecule": {"held_by": "bonding of its Hf to an inhibitor's N", "shortest_distances_Å": {"its Hf to an inhibitor's N": 2.6}, "bader_charge_of_the_bound_molecule_e": 0.07, "binding_energy_eV": {"r²SCAN+rVV10": -1.17, "rev-vdW-DF2": -0.88, "optB88-vdW": -1.2, "spread": "0.32 eV (27%)"}, "vibrations": "estimated", "desorption": {"log10_prefactor_per_second_at_250_C": 21.7, "log10_rate_constant_per_second": {"r²SCAN+rVV10": [7.6, 10.3, 12.1], "rev-vdW-DF2": [11.1, "at once", "at once"], "optB88-vdW": [7.3, 10.1, 11.9], "spread": [3.8, null, null]}}}, "fastest_reaction_by_r²SCAN+rVV10_at_250_C": {"equation": "Hf(NMe₂)₄ → C₈H₂₃HfN₄* + H*, by C–H scission", "doubts": ["Some of these results are doubtful; see the notes after them."], "sort": "scission of one of its C–H bonds", "lengths_at_its_top_Å": {"C–H, parting": 1.42}, "reaction_energy_eV": {"r²SCAN+rVV10": -2.03, "rev-vdW-DF2": -1.51, "optB88-vdW": -1.65, "spread": "0.52 eV (26%)"}, "vibrations": "estimated", "log10_prefactor_per_second_at_250_C": 10.9, "notes_on_the_results": {"doubts": ["By r²SCAN+rVV10 at 250 °C its H could return within a second, so its rate holds only if that H is carried off."]}}}}, "comparison": {"about": "These are calculated steps on ideal slabs, and no forecast of whether or where a film grows, even where the methods agree. A rule that we built on such steps called 22 of 50 published cases of selective deposition rightly (44%), where always saying “no selectivity” gets 25. What follows comes from the same states as the rates above. The precursor's uptake is how often an empty site gains it for at least a second. Where the bound molecule stays that long, every collision is assumed to count, less any that a calculated saddle before that state turns back. Otherwise it's the collisions times the chance of its likeliest reaction that leaves its central atom there. It has a range where a product can fall back or carry that atom off, or where the whole molecule, if it ignored its neighbours, would fill most sites but leaves within a second, as the further step that uses that state up takes a second or no time. Where r²SCAN+rVV10 has a by-product leave within that second, its calculated exit is the further step, and gives no range. By our own criterion the inhibitor stays where a lone molecule takes the layer's form within 100 s at 100 Pa, and then can't return to the gas within a second. A form that loses an H to a metal, or an acidic one to a bare metallic nitride's N or a metal's adsorbed O (whose hop to the metal is assumed), stays instead unless it's over 0.2 eV uphill in free energy, with that H adsorbed or gone as H₂ at 0.1 Pa, and always where we lack the H's energy. The layer is then taken to be complete, unless heat removes one of its molecules, or takes one over the top of a scission on a metal (other than a β hydrogen's), within a second, which may only thin it, and the precursor then has no rate. Nor has it where a form that wouldn't last crosses such a top, or loses one of two fragments other than H, sooner than it returns to the gas. Otherwise, where no form stays the surface is taken to be clean, though a few molecules may still break there, and where only another form does, whose layer wasn't calculated, the precursor has no rate. A layer is full by our own cut-off on what a further molecule gains, and a missing molecule's site is as it was before the inhibitor came. Further bonds, cross-links and reactions of a molecule's leftover ligands are left out, and only a few sorts of loss were searched. A form that has given off a by-product is assumed not to return, though on a hydroxylated oxide it might, by taking a neighbouring OH's proton.", "the_inhibitor's_fate": {"W(110)": {"note": "These leave out its decomposition, which has no calculated rate.", "r²SCAN+rVV10": ["stays unless it decomposes", "stays unless it decomposes", "stays unless it decomposes"], "rev-vdW-DF2": ["stays unless it decomposes", "stays unless it decomposes", "stays unless it decomposes"], "optB88-vdW": ["stays unless it decomposes", "stays unless it decomposes", "stays unless it decomposes"]}, "HfO₂": {"r²SCAN+rVV10": ["has no known fate (its layer's energies and a lone molecule's disagree)", "thins or decomposes", "thins or decomposes"], "rev-vdW-DF2": ["has no known fate (its layer's energies and a lone molecule's disagree)", "thins or decomposes", "thins or decomposes"], "optB88-vdW": ["has no known fate (its layer's energies and a lone molecule's disagree)", "thins or decomposes", "thins or decomposes"], "HSE06-D3(BJ)": ["has no known fate (its layer's energies and a lone molecule's disagree)", "thins or decomposes", "thins or decomposes"], "ωB97M-V": ["has no known fate (its layer's energies and a lone molecule's disagree)", "thins or decomposes", "thins or decomposes"]}}, "log10_of_the_precursor's_uptake_on_W(110)_over_that_on_HfO₂": {"without the inhibitor": {"r²SCAN+rVV10": [0.0, 0.0, 0.0], "rev-vdW-DF2": [0.0, 0.0, 0.2], "optB88-vdW": [0.0, 0.0, 0.0], "spread": [0.0, 0.0, 0.2]}}, "at_250_C": {"the inhibitor": "By r²SCAN+rVV10, on W(110) the inhibitor stays unless it decomposes, and on HfO₂ it thins or decomposes. On W(110) no rate is given for the layer's loss by heat or H₂O. On HfO₂ heat removes a better-held molecule of the layer in very roughly 10^-6 s (FC₆H₄NH₂* → FC₆H₄NH₂, +1.3 eV). What that leaves can differ from the calculated gap.", "without the inhibitor": "By r²SCAN+rVV10, on W(110) the precursor binds by 4.0 eV and stays, and is assumed to be taken up at every collision, which is an upper limit, as any barrier on its way in is left out. On HfO₂ the precursor is taken up by reacting (O–H* + Hf(NMe₂)₄ → O–Hf(NMe₂)₃* + HNMe₂), at about 10^4 s⁻¹. Its calculated uptake is within tenfold on the two by all 3 methods. It's over 1 s⁻¹ on both by all 3 methods."}}}